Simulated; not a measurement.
{"formula": "BaCa6", "space_group": "C2/m", "property": "magnetic moments under pressure", "method": {"name": "r²SCAN, from cells of slightly less and more volume with the shape and atoms relaxed, at 0 K", "program": "dft", "known_error": "In our tests of r²SCAN on three strongly magnetic metals, the net moment's fall with pressure was within 12% of the measured one in two of them, but three times too small in YFe₂, and in 29 crystals whose d ln m/d ln V was 1 or more, another meta-GGA found no magnetic order in half, and typically differed by a factor of two in the rest."}, "caution": "The crystal's structure or ground state is in some doubt; see the notes after the results.", "structure": {"cell": {"a": 17.613, "b": 4.001, "c": 9.843, "beta": 111.61}, "sites": [["Ba", "2a", 0, 0, 0], ["Ca", "4i", 0.1453, 0, 0.4264], ["Ca", "4i", 0.2778, 0, 0.8529], ["Ca", "4i", 0.4265, 0, 0.2978]], "relaxed_in": "r²SCAN", "starting_structure": "a calculated one from the Alexandria database"}, "values": {"log_moment_slope_with_log_volume": 1.98, "hydrostatic_bulk_modulus_GPa": 15.0}, "ground_state": {"method": "r²SCAN", "program": "dft", "energy_above_hull_meV_per_atom": 16, "magnetic_order": "antiferromagnetic"}, "notes_on_the_results": {"notes": ["With 2% less and more volume (steps of 0.02 in ln V), and the shape and atoms relaxed, in the same magnetic order, the pressure changes by +0.31 and −0.29 GPa, which is a bulk modulus of 15.0 GPa. Each 1% of volume changes a by 0.27%, b by 0.36% and c by 0.33%, and the angles too.", "The integral of the spin density's size, which is 0.39 μB per atom, changes by −3.77% when squeezed and by +4.16% when stretched, so d ln m/d ln V is 1.98.", "The remaining notes are on the crystal's structure and ground state.", "The crystal's relaxation began in space group R-3 with 7 atoms in the primitive cell, and didn't keep that symmetry.", "DFT often gives a metal weak moments that the real one lacks, so this one's may not be real.", "Against the structure on which the magnetic orders were first compared, the lowest one's relaxation strains the crystal by up to 23.2% and shifts atoms by up to 0.14 Å."]}, "run_times": {"this_property": ["r²SCAN relaxation in a fixed cell, 11 runs (14 atoms, 168 k-points, spin-polarised): from 86 s (1 step) to 3.4 min (3 steps) on 16 vCPUs, summing to 27 min."]}}